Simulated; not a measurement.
{"formula": "Ca3Pd5Zn2", "space_group": "P4/mbm", "property": "relaxed structure and formation energy", "method": {"name": "r²SCAN", "program": "dft", "known_error": "On alloys and other crystals with few anions or none in our tests, it missed measured formation enthalpies by 0.05 eV per atom and volumes by 1.5% on average. Its competing phases and elements may have used any of our builds. Put on one zero, their energies agreed within 0.13 meV per atom in nine of ten, but about one magnetic run in fifty ended in another state."}, "notes": ["A learned potential took the relaxation's first steps, and DFT finished it. No distortion of lower symmetry was looked for, except any that an order of spins or orbitals brings, so the crystal may be unstable against one.", "The hull is built from a list of measured and predicted phases of these elements, in the same method. Most of those were relaxed by a learned potential and then loosely by DFT, which in a few left the potential's cell as it was.", "In our tests the cohesive energies of 22 transition metals missed by 0.4 eV per atom on average, and a compound carries its elements' errors in proportion.", "The states at the Fermi level are averaged over about 0.1 eV.", "A label such as Ca1 counts that element's sites, in the structure's order.", "The formation energy is relative to fcc Ca, fcc Pd (ferromagnetic in r²SCAN, unlike the real metal; the moments lower that metal by about 10 meV per Pd atom) and hcp Zn.", "Our list of phases has no other structure of this formula, so none was compared."], "structure": {"cell": {"a": 9.986, "c": 3.796}, "sites": [["Ca", "2a", 0, 0, 0], ["Ca", "4g", 0.176, 0.676, 0], ["Pd", "2c", 0, 0.5, 0.5], ["Pd", "8j", 0.0712, 0.2176, 0.5], ["Zn", "4g", 0.3811, 0.8811, 0]], "relaxed_in": "r²SCAN", "before_relaxation": {"source": "a calculated one from the Alexandria database", "space_group": "P4/mbm", "cell": {"a": 9.961, "c": 3.912}, "sites": [["Ca", "2a", 0, 0, 0], ["Ca", "4g", 0.1757, 0.6757, 0], ["Pd", "2c", 0, 0.5, 0.5], ["Pd", "8j", 0.0715, 0.2161, 0.5], ["Zn", "4g", 0.3811, 0.8811, 0]]}}, "values": {"formation_energy_eV_per_atom": -0.639, "energy_above_hull_meV_per_atom": 81, "cohesive_energy_eV_per_atom": 3.61, "band_gap_eV": 0.0, "states_at_fermi_level_per_eV_per_atom": 0.4, "unenhanced_sommerfeld_coefficient_mJ_per_K2_per_mol_of_atoms": 0.94, "density_g_per_cm3": 6.87, "volume_Å3_per_atom": 18.93, "magnetic_order": "none", "dimensions_of_bonding": 3, "is_polar": false, "nearest_neighbours_Å": {"Pd–Zn": 2.53, "Ca–Zn": 2.9, "Ca–Pd": 2.97}, "neighbours": {"Ca1": "8 Pd at 2.97 Å and 4 Ca at 3.68 Å", "Ca2": "3 Zn (1 at 2.90 and 2 at 3.00 Å), 10 Pd (2 at 3.13, 4 at 3.19 and 4 at 3.29 Å) and 2 Ca at 3.68 Å", "Pd1": "4 Zn at 2.53 Å, 4 Pd at 2.91 Å and 4 Ca at 3.13 Å", "Pd2": "2 Zn at 2.55 Å (96° apart), 4 Pd (1 at 2.91, 1 at 2.98 and 2 at 3.23 Å) and 6 Ca (2 at 2.97, 2 at 3.19 and 2 at 3.29 Å)", "Zn": "6 Pd (2 at 2.53 and 4 at 2.55 Å) and 3 Ca (1 at 2.90 and 2 at 3.00 Å)"}, "shortest_distances_of_other_pairs_Å": {"Zn–Zn": 3.36}, "lowest_mixture_of_other_formulas": [{"formula": "Ca2Pd3Zn", "space_group": "R-3m", "share_of_atoms": 0.9, "formation_energy_eV_per_atom": -0.733, "structure_is_from": "Alexandria"}, {"formula": "PdZn", "space_group": "P4/mmm", "share_of_atoms": 0.1, "formation_energy_eV_per_atom": -0.596, "structure_is_from": "the Materials Project"}], "energy_above_that_mixture_meV_per_atom": 81}, "notes_on_the_results": {"notes": ["No lower state came from starting with parallel spins."]}, "run_times": {"relaxation_and_ground_state": ["The learned potential PET-MAD, first guess at the structure, which DFT may not use (20 atoms): 13 s on 4 vCPUs (AMD EPYC).", "r²SCAN single point, 4 runs (20 atoms): from 26 s (80 k-points, light settings) to 60 s (80 k-points, spin-polarised, light settings) on 4 vCPUs (Intel Xeon), summing to 3.0 min.", "r²SCAN single point (20 atoms, 252 k-points): 25 s on 16 vCPUs (Intel Xeon).", "r²SCAN relaxation, 2 runs (20 atoms): 19 s (108 k-points, 4 steps) and 53 s (252 k-points, 5 steps) on 16 vCPUs (Intel Xeon).", "r²SCAN single point with band energies (20 atoms, 112 k-points, bands at 90 k-points): 58 s on 16 vCPUs (Intel Xeon).", "Together these used 54 vCPU-minutes."]}}